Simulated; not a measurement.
{"formula": "ZnS", "space_group": "P6_3mc", "property": "point defect", "of": {"defect": "Cl on S's site", "site": ["S", "2b", "1/3", "2/3", 0.1752]}, "method": {"name": "HSE06 supercell at one k-point, with the atoms held where r²SCAN left them after a search in PBEsol, and corrected for its size", "program": "VASP 6.6.1, with our DFT code for the band gap and the permittivities, and pydefect 0.10.1 for the correction", "known_error": "Twenty donors' levels were 0.13 eV from measured ones on average, but the eight deeper than 0.1 eV were 0.3 off and the worst 1.2."}, "notes": ["Only the nearest neighbours are listed, so longer bonds may be left out.", "The remaining notes are on the crystal's structure and ground state.", "The gap in r²SCAN is typically 20 to 30% too narrow, by our tests."], "caution": "Some of these results are doubtful; see the notes after them.", "structure": {"cell": {"a": 3.811, "c": 31.137}, "sites": [["Zn", "2a", 0, 0, 0], ["Zn", "2a", 0, 0, 0.2002], ["Zn", "2b", "1/3", "2/3", 0.1001], ["Zn", "2b", "1/3", "2/3", 0.4001], ["Zn", "2b", "1/3", "2/3", 0.8001], ["S", "2a", 0, 0, 0.0749], ["S", "2a", 0, 0, 0.2751], ["S", "2b", "1/3", "2/3", 0.1752], ["S", "2b", "1/3", "2/3", 0.475], ["S", "2b", "1/3", "2/3", 0.8751]], "relaxed_in": "r²SCAN", "starting_structure": "a measured one from the Crystallography Open Database"}, "values": {"host_band_gap_eV": 3.38, "stable_charges": [1, 0], "transition_levels": [{"charges": "+1/0", "above_valence_band_eV": 3.34, "below_conduction_band_eV": 0.04, "kind": "shallow donor"}]}, "measured": ["Measured on ZnS (phase not stated): defect level below the conduction band 100 meV (for Cl, donor, anion site).", "Measured on ZnS (phase not stated): defect level below the conduction band 0.1 eV (for Cl, donor, Cl on S site)."], "ground_state": {"method": "r²SCAN", "program": "our DFT code", "energy_above_hull_meV_per_atom": 0, "magnetic_order": "none"}, "notes_on_the_results": {"notes": ["Charges from +1 to −1 were calculated, in a supercell of 180 atoms whose images lie 11.4 Å apart. There, at one mean-value k-point, away from Γ, VASP relaxed 13 defect structures with PBEsol, and then, with r²SCAN, the best at each charge that the defect held. A relaxation stops, often at its first step in the second functional, once it is predicted to gain under 4 meV more in the first or 8 meV in the second, and that gain is counted. One that runs out of steps may have up to 50 meV left. The size correction (after Kumagai and Oba) uses a static permittivity of 8.5 to 8.6 by axis. Of three sites it is on the one that is lowest at a charge of +1, by 0.02 and 0.02 eV in PBEsol. Its other charges were started only there, and on another site its levels may differ. Of the five sites that S has, only three were calculated.", "VASP then ran HSE06 on three of the defect's structures and on the perfect cell, with the atoms held. Those are the states that were stable in r²SCAN or might become so, and the hybrid hasn't tested any other charge. The valence-band top is the perfect cell's highest level, moved by r²SCAN's step from its k-point to the true top, and the gap of 3.4 eV is HSE06's by our DFT code.", "As the Fermi level rises through the gap, the defect's charge goes from +1 to 0. (+1/0) is shallow: no deeper state of its electron was found, and a hydrogen-like model with a calculated band mass of 0.2 free-electron masses binds it by roughly 0.038 eV. No negative state was found to be stable in the gap (though the crossing (+1/−1) lies only 0.04 eV inside the conduction band).", "Counting from the valence-band top, the study from r²SCAN's energies, in the same gap, has (+1/−1) at 3.32 eV.", "At a charge of +1, it has 4 Zn at 2.57 Å, where S had 4 Zn at 2.33 Å.", "At a charge of −1 the extra electrons spread widely from each of the search's usual starting structures that settled in PBEsol, whose conduction band lies too low. So four distorted starting structures were relaxed again at a k-point where that band lies 0.76 eV higher. The lowest structure that kept those electrons localised was relaxed in r²SCAN at the usual k-point, and kept them there too.", "A shallow level's depth isn't the hybrid's own, since the model takes its mass and permittivity from the study in r²SCAN. HSE06 often makes so wide a gap too narrow, by a few tenths of an eV or, in the widest, by over 2 eV, so levels may lie further from one edge or both than is given, and one just inside the true gap may be missed.", "Another form of this crystal is 1 meV per atom lower, so this one may be unstable to a distortion that this supercell can't hold."]}, "run_times": {"this_property": ["Our DFT code, r²SCAN single point (20 atoms, 36 k-points): 9 s on 4 vCPUs (AMD EPYC).", "Our DFT code, HSE06 single point (20 atoms, 36 k-points): 36 s on 16 vCPUs (AMD EPYC).", "Our DFT code, r²SCAN single point with band energies (20 atoms, 64 k-points, bands at 4 k-points): 15 s on 4 vCPUs (AMD EPYC).", "Our DFT code, r²SCAN DFPT Γ-point phonons, permittivity and Born charges with their ground state (20 atoms, 49 k-points, further k-points of its own for the field's response): 92 s on 16 vCPUs (AMD EPYC).", "pydefect, finite-size charge corrections, 18 runs: 3 to 15 s each on 4 vCPUs, summing to 73 s.", "Its runs, timed or not, include those on the perfect crystal, and the semilocal search for the defect's structures."]}}